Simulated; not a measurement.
{"formula": "LaIrF6", "space_group": "Fm-3m", "property": "band gap under pressure", "method": {"name": "r²SCAN, from cells of slightly less and more volume with the shape and atoms relaxed, at 0 K", "program": "dft", "known_error": "In our tests of r²SCAN on nine mostly stiff crystals without moments, the gap's dE/d ln V was on average 1.0 eV from the measured one and its dE/dP 7 meV per GPa, though a soft crystal's error per GPa can be many times that."}, "notes": ["The slopes leave out spin–orbit coupling, which can change them.", "The remaining notes are on the crystal's structure and ground state.", "In our tests on compounds of Rh, Ir, Pd, Pt or Au with oxygen or a halogen, the gap in r²SCAN was typically 30 to 50% narrower than HSE06's, which may itself be too wide.", "With spin–orbit coupling a gap in r²SCAN is usually too narrow, so it needn't be nearer the real one than the gap without."], "values": {"gap_slope_with_pressure_meV_per_GPa": 39.2, "gap_slope_with_log_volume_eV": -3.32, "least_direct_gap_slope_with_log_volume_eV": -3.36, "hydrostatic_bulk_modulus_GPa": 84.7}, "structure": {"cell": {"a": 8.646}, "sites": [["La", "4a", 0, 0, 0], ["Ir", "4b", 0.5, 0.5, 0.5], ["F", "24e", 0.2685, 0, 0]], "relaxed_in": "r²SCAN", "starting_structure": "a calculated one from the Alexandria database"}, "ground_state": {"method": "r²SCAN", "program": "dft", "energy_above_hull_meV_per_atom": 105, "band_gap_eV": 2.82, "band_gap_with_spin_orbit_eV": 2.53, "magnetic_order": "none"}, "notes_on_the_results": {"notes": ["With 2% less and more volume (steps of 0.02 in ln V), and the shape and atoms relaxed, the pressure changes by +1.77 and −1.61 GPa, which is a bulk modulus of 84.7 GPa.", "The r²SCAN gap changes by +68 meV when squeezed and by −65 meV when stretched, so dE/d ln V is −3.32 eV and dE/dP is 39.2 meV per GPa.", "The least direct gap changes by +68 meV when squeezed and by −66 meV when stretched, so its dE/d ln V is −3.36 eV and its dE/dP is 39.7 meV per GPa."]}, "run_times": {"this_property": ["r²SCAN relaxation in a fixed cell, 3 runs (8 atoms, 6×6×6 k-mesh): from 9 s (1 step) to 13 s (3 steps) on 4 vCPUs (AMD EPYC), summing to 35 s.", "r²SCAN single point with band energies, 3 runs (8 atoms, 4×4×4 k-mesh, bands at 22 k-points): 7 s each on 4 vCPUs (AMD EPYC), summing to 21 s.", "Together these used 3.7 vCPU-minutes."]}}